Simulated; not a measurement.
{"formula": "SrFe12O19", "space_group": "P6_3mc", "property": "the optical frequencies, with the atoms that move in each", "method": {"name": "lattice dynamics at Γ, starting from the crystal as relaxed in BLYP", "program": "our DFT code", "in_general": "The harmonic frequencies at the zone centre of the primitive cell are calculated in the ground state's own method and magnetic order, for a metal or an insulator. They leave out the longitudinal shift, anharmonicity and the rest of the zone, so they can't show that a crystal is stable. Against 15 or more crystals' measurements, r²SCAN's and HSE06's highest frequency was typically 2 or 3% off, more if soft. Our DFT code gives the force constants, or VASP the forces on displaced atoms, from which our own scripts take them. The scripts impose the crystal's symmetry and the acoustic sum rule, and find the modes.", "caveats": ["The ground state's runs didn't search the filling of the open d or f shell, so a state of lower energy, perhaps with a gap, may have been missed."]}, "structure": {"cell": {"a": 5.853, "c": 23.241}, "sites": [["Sr", "2b", "1/3", "2/3", 0], ["Fe", "2a", 0, 0, 0.0146], ["Fe", "2a", 0, 0, 0.2475], ["Fe", "2b", "1/3", "2/3", 0.2736], ["Fe", "2b", "1/3", "2/3", 0.4398], ["Fe", "2b", "1/3", "2/3", 0.5605], ["Fe", "2b", "1/3", "2/3", 0.7251], ["Fe", "6c", 0.1672, 0.8328, 0.145], ["Fe", "6c", 0.168, 0.832, 0.8581], ["O", "2a", 0, 0, 0.1031], ["O", "2a", 0, 0, 0.3998], ["O", "2b", "1/3", "2/3", 0.1909], ["O", "2b", "1/3", "2/3", 0.8056], ["O", "6c", 0.1509, 0.8491, 0.6956], ["O", "6c", 0.1532, 0.8468, 0.2991], ["O", "6c", 0.1801, 0.8199, 0.5055], ["O", "6c", 0.4902, 0.5098, 0.1044], ["O", "6c", 0.4982, 0.5018, 0.9032]], "relaxed_in": "BLYP", "starting_structure": "a measured one from the Crystallography Open Database"}, "values": {"lowest_optical_vibration_at_Γ_in_cm⁻¹": null, "highest_vibration_at_Γ_without_the_longitudinal_shift_in_cm⁻¹": null}, "notes_on_the_results": {"notes": ["Optical vibrations: no result. This cell's response would need more memory than we allow."]}, "run_times": {"this_calculation": ["Our DFT code, BLYP DFPT Γ-point phonons with their ground state, out of memory (64 atoms, 243 k-points, spin-polarised): 37 min on 32 vCPUs (AMD EPYC)."]}}